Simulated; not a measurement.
{"formula": "C10H16Ag2Br4N4", "space_group": "P2_1/c", "property": "refractive index and optical absorption", "method": {"name": "r²SCAN+rVV10 by independent particles, moved to HSE06's gap, without excitons, local fields, phonons or spin–orbit coupling", "program": "dft", "known_error": "In our tests on 54 crystals with direct gaps over 1.2 eV, it missed the refractive index measured below the gap by 3% on average, while Abbe numbers were about a quarter too high, and absorption near the edge was often only half the measured."}, "notes": ["Local fields would lower the index and the absorption most for light polarised perpendicular to its layers. In our tests on four layered semiconductors, that index less the one within the layers was 0.2 to 0.6 too high, so a large birefringence may be half the real one, and a small one many times too small or of the wrong sign.", "The onsets rest on HSE06's gap, which is too narrow in such halides, and leave out excitons, which lower a real edge and so take back part of that error. In our tests on five, that gap lay from 1.5 eV under the measured edge of absorption to 0.3 above it.", "Coordinates of k are in the reciprocal axes of the conventional cell.", "The remaining notes are on the crystal's structure and ground state.", "r²SCAN+rVV10 puts Cu's and Ag's filled d levels too high, so such a compound's gap is typically 0.6 to 1.1 eV too narrow, and can close."], "values": {"refractive_index_at_long_wavelengths": 1.78, "electronic_permittivity": 3.18, "refractive_index_at_589_nm": 1.82, "refractive_index_at_589_nm_by_polarisation": {"at 22° from c": 1.76, "along b": 1.85, "at 36° from a": 1.87}, "birefringence_at_long_wavelengths": 0.105, "birefringence_at_589_nm": 0.109, "abbe_number": 28, "onset_of_direct_absorption_at_1_per_μm_eV": 4.16, "onset_above_band_gap_eV": 0.0, "onset_of_direct_absorption_at_10_per_μm_eV": 4.68, "direct_absorption_at_589_nm_per_μm": 0, "efficiency_of_an_ideal_solar_cell_0.5_μm_thick_by_direct_absorption_percent": 0.0}, "structure": {"cell": {"a": 8.912, "b": 12.546, "c": 8.049, "beta": 103.83}, "sites": [["Ag", "4e", 0.0849, 0.1275, 0.0251], ["C", "4e", 0.0375, 0.5417, 0.954], ["C", "4e", 0.2202, 0.6578, 0.1572], ["C", "4e", 0.3208, 0.5101, 0.0805], ["C", "4e", 0.4346, 0.5639, 0.1913], ["C", "4e", 0.4502, 0.7334, 0.3598], ["N", "4e", 0.1885, 0.5705, 0.06], ["N", "4e", 0.3695, 0.6557, 0.2361], ["H", "4e", 0.0328, 0.1138, 0.5712], ["H", "4e", 0.054, 0.5107, 0.8328], ["H", "4e", 0.138, 0.7188, 0.1687], ["H", "4e", 0.3194, 0.0649, 0.5143], ["H", "4e", 0.4744, 0.698, 0.487], ["H", "4e", 0.3772, 0.6964, 0.8536], ["H", "4e", 0.4414, 0.2547, 0.1722], ["H", "4e", 0.4455, 0.0447, 0.2556], ["Br", "4e", 0.1836, 0.2334, 0.3217], ["Br", "4e", 0.2143, 0.5687, 0.5654]], "relaxed_in": "r²SCAN+rVV10", "starting_structure": "a measured one from the Crystallography Open Database"}, "ground_state": {"method": "r²SCAN+rVV10", "program": "dft", "energy_above_hull_meV_per_atom": 219, "magnetic_order": "none"}, "notes_on_the_results": {"notes": ["Every transition is moved up by 0.93 eV, which makes the least direct gap 4.16 eV, as in HSE06. That is also its band gap.", "The transition across r²SCAN+rVV10's least direct gap, at a point near k = (0.5, 0.16, 0), is weak: its Kane energy 2|p|²/m is 0.11 eV, as a mean over polarisations. The first transition at that point whose mean Kane energy is 1 eV or more lies 0.76 eV higher.", "Some polarisation reaches 1 per μm at 4.16 eV, and at 4.44 eV all of them do, a spread of 0.29 eV. The first polarisation lies at 6° from c and the last nearly perpendicular to the bc plane, 88° apart.", "Up to 11 eV, the mean ε₂, smoothed by 0.1 eV, has peaks of 4.0 at 7.1 eV and 3.6 at 8.5 eV."]}, "run_times": {"this_property": ["HSE06 single point with band energies (72 atoms, 8 k-points, bands at 6 k-points): 43 s on 32 vCPUs (AMD EPYC).", "r²SCAN+rVV10 single point with independent-particle optics (72 atoms, 24 k-points, 338 bands, k·p interpolation between the k-points): 1.7 min on 16 vCPUs (AMD EPYC).", "r²SCAN+rVV10 single point with independent-particle optics (72 atoms, 24 k-points, 1 k-point for the optics, 107 empty bands): 71 s on 16 vCPUs (AMD EPYC).", "Together these used 69 vCPU-minutes."]}}